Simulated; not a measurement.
{"formula": "Pd2HfIn", "space_group": "Fm-3m", "property": "magnetic order and moments", "units": {"net spin moment": "μB per formula unit"}, "notes": ["A ground state's magnetic order is among collinear orders.", "A ground state's net spin moment is of the spins alone.", "A hybrid's magnetic order is among a few collinear orders from r²SCAN's search.", "The starting structure is a calculated one from the Materials Cloud three-dimensional crystals database, as copied in the data set Massive Atomic Diversity, with 4 atoms in the primitive cell.", "Each ground state has the lowest of a few collinear magnetic orders, which needn't be the real crystal's.", "A method without structure_from relaxed the crystal itself. Its time sums all of its runs on this crystal, with any search of magnetic orders. A method with structure_from starts from that ground state, whose runs its time leaves out, and so does one with relaxed_again_from, which then relaxes the crystal by its own method. Runs on elements and free atoms, which many crystals share, are mostly left out too. Machines differ, so like runs' times can differ severalfold. K-points are counted before symmetry."], "calculated": {"the local density approximation": [{"method": "LDA", "program": "our DFT code", "values": {"magnetic order": "none", "net spin moment": 0.0}, "vCPU_hours": 0.058, "longest_run": "Our DFT code, LDA relaxation (4 atoms, 15×15×15 k-mesh, 4 steps): 9 s on 4 vCPUs (AMD EPYC)"}], "GGAs": [{"method": "AM05", "program": "VASP 6.6.1", "values": {"magnetic order": "none", "net spin moment": 0.0}}, {"method": "BLYP", "program": "our DFT code", "values": {"magnetic order": "none", "net spin moment": 0.0}, "vCPU_hours": 0.062, "longest_run": "Our DFT code, BLYP relaxation (4 atoms, 14×14×14 k-mesh, 3 steps): 8 s on 4 vCPUs (AMD EPYC)"}, {"method": "PBE", "program": "VASP 6.6.1", "values": {"magnetic order": "none", "net spin moment": 0.0}}, {"method": "PBE", "program": "our DFT code", "values": {"magnetic order": "none", "net spin moment": 0.0}, "vCPU_hours": 0.058, "longest_run": "Our DFT code, PBE relaxation (4 atoms, 14×14×14 k-mesh, 4 steps): 7 s on 4 vCPUs (AMD EPYC)"}, {"method": "PBEsol", "program": "our DFT code", "values": {"magnetic order": "none", "net spin moment": 0.0}, "vCPU_hours": 0.053, "longest_run": "Our DFT code, PBEsol single point (8 atoms, 256 k-points, spin-polarised, light settings): 7 s on 4 vCPUs (AMD EPYC)"}, {"method": "PBEsol", "program": "VASP 6.6.1", "values": {"magnetic order": "none", "net spin moment": 0.0}}, {"method": "revPBE", "program": "our DFT code", "values": {"magnetic order": "none", "net spin moment": 0.0}, "vCPU_hours": 0.061, "longest_run": "Our DFT code, revPBE single point (8 atoms, 256 k-points, spin-polarised, light settings): 8 s on 4 vCPUs (AMD EPYC)"}, {"method": "RPBE", "program": "our DFT code", "values": {"magnetic order": "none", "net spin moment": 0.0}, "vCPU_hours": 0.057, "longest_run": "Our DFT code, RPBE single point (8 atoms, 256 k-points, spin-polarised, light settings): 8 s on 4 vCPUs (AMD EPYC)"}], "GGAs with dispersion forces": [{"method": "BEEF-vdW", "program": "VASP 6.6.1", "values": {"magnetic order": "none", "net spin moment": 0.0}}, {"method": "optB86b-vdW", "program": "VASP 6.6.1", "values": {"magnetic order": "none", "net spin moment": 0.0}}, {"method": "optB88-vdW", "program": "VASP 6.6.1", "values": {"magnetic order": "none", "net spin moment": 0.0}}, {"method": "PBE+D3", "program": "our DFT code", "values": {"magnetic order": "none", "net spin moment": 0.0}, "vCPU_hours": 0.057, "longest_run": "Our DFT code, PBE+D3 relaxation (4 atoms, 15×15×15 k-mesh, 4 steps): 8 s on 4 vCPUs (AMD EPYC)"}, {"method": "rev-vdW-DF2", "program": "VASP 6.6.1", "values": {"magnetic order": "none", "net spin moment": 0.0}}, {"method": "revPBE+D3", "program": "our DFT code", "values": {"magnetic order": "none", "net spin moment": 0.0}, "vCPU_hours": 0.058, "longest_run": "Our DFT code, revPBE+D3 relaxation (4 atoms, 15×15×15 k-mesh, 3 steps): 7 s on 4 vCPUs (AMD EPYC)"}, {"method": "rVV10", "program": "VASP 6.6.1", "values": {"magnetic order": "none", "net spin moment": 0.0}}, {"method": "vdW-DF-cx", "program": "VASP 6.6.1", "values": {"magnetic order": "none", "net spin moment": 0.0}}, {"method": "vdW-DF2", "program": "VASP 6.6.1", "values": {"magnetic order": "none", "net spin moment": 0.0}}, {"method": "vdW-DF3-opt2", "program": "VASP 6.6.1", "values": {"magnetic order": "none", "net spin moment": 0.0}}], "meta-GGAs": [{"method": "LAK", "program": "VASP 6.6.1", "values": {"magnetic order": "none", "net spin moment": 0.0}}, {"method": "MS2", "program": "VASP 6.6.1", "values": {"magnetic order": "none", "net spin moment": 0.0}}, {"method": "revTPSS", "program": "VASP 6.6.1", "values": {"magnetic order": "none", "net spin moment": 0.0}}, {"method": "r²SCAN", "program": "our DFT code", "values": {"magnetic order": "none", "net spin moment": 0.0}, "vCPU_hours": 0.13, "longest_run": "Our DFT code, r²SCAN relaxation (4 atoms, 15×15×15 k-mesh, 2 steps): 17 s on 4 vCPUs (AMD EPYC)"}, {"method": "r²SCAN", "program": "VASP 6.6.1", "values": {"magnetic order": "none", "net spin moment": 0.0}}, {"method": "r²SCAN", "program": "ABINIT 10.8.3", "values": {"magnetic order": "none", "net spin moment": 0.0}}, {"method": "r²SCAN+D3", "program": "our DFT code", "values": {"magnetic order": "none", "net spin moment": 0.0}, "vCPU_hours": 0.064, "longest_run": "Our DFT code, r²SCAN+D3 relaxation (4 atoms, 15×15×15 k-mesh, 3 steps): 9 s on 4 vCPUs (AMD EPYC)"}, {"method": "r²SCAN+D4", "program": "our DFT code", "values": {"magnetic order": "none", "net spin moment": 0.0}, "vCPU_hours": 0.072, "longest_run": "Our DFT code, r²SCAN+D4 relaxation (4 atoms, 15×15×15 k-mesh, 4 steps): 11 s on 4 vCPUs (AMD EPYC)"}, {"method": "r²SCAN+rVV10", "program": "our DFT code", "values": {"magnetic order": "none", "net spin moment": 0.0}, "vCPU_hours": 0.093, "longest_run": "Our DFT code, r²SCAN+rVV10 single point (8 atoms, 256 k-points, spin-polarised, light settings): 10 s on 4 vCPUs (AMD EPYC)"}, {"method": "SCAN", "program": "VASP 6.6.1", "values": {"magnetic order": "none", "net spin moment": 0.0}}], "hybrid functionals": [{"method": "B3LYP", "program": "our DFT code", "values": {"magnetic order": "none", "net spin moment": 0.0}, "vCPU_hours": 1.5, "longest_run": "Our DFT code, B3LYP single point (4 atoms, 7×7×7 k-mesh, spin-polarised): 1.8 min on 16 vCPUs (Intel Xeon)"}, {"method": "HSE06", "program": "our DFT code", "values": {"magnetic order": "none", "net spin moment": 0.0}, "vCPU_hours": 1.4, "longest_run": "Our DFT code, HSE06 relaxation (4 atoms, 7×7×7 k-mesh, 4 steps): 95 s on 16 vCPUs (Intel Xeon)"}, {"method": "HSE06", "program": "VASP 6.6.1", "qualified_as": {"magnetic order": "with moments that are too faint to trust"}, "values": {"magnetic order": "ferromagnetic", "net spin moment": 0.26}}, {"method": "HSE06+D3", "program": "our DFT code", "values": {"magnetic order": "none", "net spin moment": 0.0}, "vCPU_hours": 1.1, "longest_run": "Our DFT code, HSE06+D3 relaxation (4 atoms, 7×7×7 k-mesh, 5 steps): 87 s on 16 vCPUs (AMD EPYC)"}, {"method": "HSEsol", "program": "our DFT code", "values": {"magnetic order": "none", "net spin moment": 0.0}, "vCPU_hours": 1.7, "longest_run": "Our DFT code, HSEsol relaxation (4 atoms, 7×7×7 k-mesh, 5 steps): 2.4 min on 16 vCPUs (Intel Xeon)"}, {"method": "PBE0", "program": "our DFT code", "values": {"magnetic order": "none", "net spin moment": 0.0}, "vCPU_hours": 1.5, "longest_run": "Our DFT code, PBE0 relaxation (4 atoms, 7×7×7 k-mesh, 4 steps): 1.7 min on 16 vCPUs (Intel Xeon)"}, {"method": "r²SCAN0", "program": "our DFT code", "values": {"magnetic order": "none", "net spin moment": 0.0}, "vCPU_hours": 2.5, "longest_run": "Our DFT code, r²SCAN0 single point (4 atoms, 7×7×7 k-mesh, spin-polarised): 3.4 min on 16 vCPUs (Intel Xeon)"}, {"method": "r²SCANh", "program": "our DFT code", "values": {"magnetic order": "none", "net spin moment": 0.0}, "vCPU_hours": 1.1, "longest_run": "Our DFT code, r²SCANh relaxation (4 atoms, 7×7×7 k-mesh, 4 steps): 79 s on 16 vCPUs (AMD EPYC)"}]}, "without_a_value": [{"methods": ["r²SCAN-L in VASP"], "why": "Our set-up doesn't run it."}, {"methods": ["OFR2 in VASP"], "why": "Our set-up doesn't run it."}]}